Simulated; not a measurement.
{"material": "amorphous SiO₂/largely crystalline HfO₂ with an oxide layer of 50% Mg and 50% U", "family": "dipole layers between amorphous silica and largely crystalline hafnia", "design": {"dopant": "U", "codopant": "Mg", "share": 50}, "added_cations_1e14_per_cm2": {"Mg": 3.63, "U": 3.63}, "method": "Learned potentials made this structure. NEP89 quenched the two films, and PET-MAD relaxed them, and then, with every mass set to 25 u, melted the middle of the stack at 5000 K, held it at 3200 K for 4.5 ps, cooled it to 1400 K in 9 ps and then to 100 K, and relaxed it. r²SCAN at 500 eV (PAW, Γ point, dipole correction) then relaxed it for up to 12 steps, towards 0.12 eV/Å. Atoms tagged 0 stayed where the potentials put them, and those tagged 2 moved as one body. The undoped stacks' and crystalline oxides' values were calculated beforehand in the DFT code, with the same PAW files. A threshold shift is the vacuum step of a blank, which is the same stack with a layer of HfO₂, less this stack's.", "check_against_measurements": "This method missed its check: for six elements, differences between mean shifts were 0.32 V off, where 0.25 was allowed and predicting no change gives 0.44. That supports a large change's direction, and not its size. The other quantities are unchecked. No measured shift was compared for U.", "limits": "There is no silicon channel, gate metal or fixed charge, and the layer was put at the interface by hand. The potentials have no explicit long-range electrostatics. PET-MAD's energies favour large dipoles more than r²SCAN's do, so it probably exaggerates differences between layers. The slab's free faces can set its gap. The melt's height is fixed by an assumed volume for each oxide, which the added thickness mostly repeats.", "note": "This is one small glass. Its step scatters from glass to glass by 0.6 to 1.2 V, depending on the layer, so only the mean of many is a prediction. A state's shares are as the DFT code divides it among the atoms, and another division would give other shares.", "zero_of_the_shifts": "The blank only adds HfO₂ to HfO₂, which should shift nothing, yet its vacuum step lies 0.26 ± 0.05 V from that of the stack with no layer, for an unknown cause. So the zero of these shifts is unsure by about that much, and those from the blank were mostly more negative than the measured ones.", "threshold_shift_of_all_cells_V": {"mean": -0.366, "standard_error": 0.068, "cells": 126, "mean_from_the_stack_with_no_layer": -0.092}, "r2SCAN": {"vacuum_step_hafnia_less_silica_eV": -1.45, "slab_gap_eV": 2.09, "highest_filled_state_shares": {"O": 0.94, "Si": 0.04, "Hf": 0.0, "Mg": 0.02, "U": 0.0}, "lowest_empty_state_shares": {"O": 0.09, "Si": 0.0, "Hf": 0.0, "Mg": 0.0, "U": 0.91}, "threshold_shift_V": 0.032, "largest_force_left_eV_per_angstrom": 0.189, "dopants": {"Mg": {"effective_coordination_number": 4.26, "oxygen_bond_angstrom": 2.056, "share_of_its_oxygens_on_Si": 0.57, "share_of_its_oxygens_on_Hf": 0.29}, "U": {"effective_coordination_number": 4.87, "oxygen_bond_angstrom": 2.049, "share_of_its_oxygens_on_Si": 0.2, "share_of_its_oxygens_on_Hf": 0.45}}, "Si_O_Si_bridges": 43, "oxygens_on_one_Si": 10, "O_O_bonds": 0}, "structure_from_the_learned_potentials": {"cell_angstrom": [10.5, 10.5, 30.0], "elements": "O O O O O O Si O O O O O Si Si O O Si O O Si O O Si Si O O O Si O Si Si O O O O O Si O O O Si O O Si Si Si O Si Si Si Si Si O O Si Si O O O O O Si O O Si O O O O O O O Hf O Hf Hf O Hf Hf Hf O Hf O O O O O O O Hf Hf O Hf Hf O O O O Hf O O O Hf O O O O Hf O O O O O Hf O O O Hf Hf Hf O Hf O O O Hf Hf O O O O O O O O O O Hf Hf O O O Hf O Mg U O O O U O O O O O O O U Mg O O O O Mg Mg O O U", "tags": "110111010000111101000011111101010110011010100010111110011111100110000001211121212222122121212111212211212112111221112111122221221122122221211122111111111111111111111111", "positions_angstrom": [[1.87, 4.238, 20.57], [10.414, 6.629, 14.959], [5.738, 10.232, 6.607], [7.161, 4.501, 18.7], [7.254, 4.5, 14.707], [4.417, 1.096, 11.075], [6.43, 6.566, 7.835], [1.16, 4.979, 11.501], [1.25, 0.537, 7.72], [0.655, 1.933, 5.599], [3.642, 8.702, 7.045], [6.142, 5.999, 9.357], [7.605, 4.86, 13.222], [4.825, 6.362, 10.263], [10.046, 1.324, 9.389], [3.467, 9.402, 12.84], [0.728, 7.141, 8.236], [2.19, 1.701, 9.82], [9.621, 7.134, 5.689], [8.644, 1.46, 8.574], [10.139, 5.967, 7.993], [3.02, 0.403, 5.927], [4.152, 4.129, 17.015], [2.606, 3.62, 14.474], [6.96, 9.086, 11.718], [7.209, 3.712, 12.063], [9.313, 9.275, 10.995], [2.679, 5.448, 11.872], [0.461, 9.756, 5.494], [6.406, 7.772, 12.503], [0.999, 1.764, 8.756], [3.859, 5.13, 10.757], [2.16, 6.698, 7.584], [0.804, 7.59, 9.791], [9.478, 3.726, 10.907], [4.944, 6.432, 7.121], [1.363, 0.512, 6.103], [7.731, 2.453, 9.53], [8.403, 9.845, 13.605], [7.773, 0.113, 8.348], [3.41, 0.571, 9.982], [8.379, 9.39, 6.177], [7.037, 1.821, 18.917], [7.14, 9.61, 7.235], [4.124, 10.233, 6.984], [3.674, 7.267, 7.756], [6.12, 0.88, 14.377], [10.28, 2.947, 6.584], [10.358, 8.033, 11.06], [8.264, 10.059, 11.995], [2.486, 8.673, 11.736], [8.145, 2.742, 11.083], [9.822, 1.178, 14.72], [0.056, 8.493, 7.64], [9.87, 8.713, 6.188], [4.141, 8.745, 14.165], [2.759, 7.069, 11.905], [2.971, 4.622, 13.222], [5.239, 5.332, 17.127], [1.556, 0.977, 16.935], [9.088, 3.378, 16.334], [9.252, 5.818, 6.637], [8.962, 2.128, 7.122], [5.268, 7.202, 11.546], [10.06, 5.044, 11.672], [9.746, 4.379, 5.993], [3.961, 7.389, 9.351], [6.796, 8.162, 7.898], [7.65, 5.815, 7.042], [4.055, 0.388, 8.478], [0.745, 3.134, 7.9], [2.735, 9.616, 10.438], [5.247, 6.732, 22.976], [8.752, 4.286, 20.675], [5.462, 0.544, 18.911], [8.764, 5.736, 19.208], [5.246, 2.848, 24.449], [7.004, 8.452, 20.409], [3.496, 4.144, 24.079], [1.707, 0.494, 19.063], [1.747, 2.849, 24.451], [6.998, 9.395, 24.076], [10.497, 0.365, 22.691], [6.996, 2.894, 22.494], [8.94, 6.029, 17.068], [5.249, 8.1, 24.447], [5.246, 0.04, 24.501], [5.133, 9.565, 20.339], [3.495, 2.893, 22.494], [1.748, 5.714, 19.128], [3.497, 9.394, 24.076], [3.108, 9.462, 18.512], [6.994, 4.144, 24.079], [0.02, 3.188, 20.386], [5.269, 7.073, 20.858], [5.096, 2.842, 16.804], [3.497, 0.366, 22.687], [10.484, 1.919, 18.774], [8.745, 6.73, 22.977], [0.0, 8.145, 22.49], [1.34, 8.798, 16.355], [8.797, 1.772, 20.812], [10.497, 9.392, 24.078], [1.71, 1.737, 20.766], [3.498, 5.617, 22.69], [8.3, 8.75, 16.125], [5.292, 1.794, 20.822], [1.746, 6.73, 22.975], [1.774, 9.562, 20.625], [9.308, 4.828, 13.138], [5.828, 0.232, 16.908], [8.747, 8.099, 24.448], [8.746, 0.041, 24.506], [7.008, 3.171, 20.374], [7.134, 9.785, 18.901], [3.283, 4.218, 18.448], [10.498, 2.892, 22.497], [8.748, 0.499, 19.135], [10.487, 8.503, 20.433], [3.535, 3.009, 20.316], [8.779, 9.563, 20.713], [5.248, 1.481, 22.976], [3.498, 8.143, 22.492], [1.746, 5.29, 24.502], [5.246, 5.29, 24.503], [5.447, 5.869, 19.073], [1.747, 1.48, 22.978], [8.748, 2.85, 24.452], [10.375, 7.21, 18.854], [5.201, 4.305, 20.36], [8.743, 5.29, 24.505], [6.995, 5.616, 22.689], [1.688, 6.989, 20.775], [7.0, 8.145, 22.491], [1.746, 8.099, 24.446], [6.999, 0.368, 22.689], [1.748, 0.04, 24.504], [3.476, 8.38, 20.377], [10.496, 4.144, 24.081], [10.471, 9.841, 18.812], [0.018, 4.639, 18.894], [8.781, 7.016, 20.859], [8.749, 1.482, 22.98], [10.494, 5.617, 22.691], [4.475, 1.223, 12.924], [10.251, 7.444, 16.655], [7.073, 7.04, 18.971], [7.254, 6.431, 12.861], [3.934, 9.856, 15.318], [7.345, 10.244, 15.424], [3.402, 7.451, 14.773], [3.564, 1.505, 18.926], [3.555, 6.862, 18.974], [4.987, 7.986, 17.073], [3.162, 4.382, 15.795], [1.654, 6.457, 17.181], [8.667, 0.701, 17.042], [10.404, 1.896, 16.334], [6.958, 4.065, 16.599], [9.624, 6.592, 11.349], [3.438, 2.217, 14.282], [0.911, 8.662, 12.131], [1.012, 3.493, 14.809], [9.9, 4.696, 15.012], [4.504, 1.254, 15.776], [8.208, 1.187, 11.706], [5.737, 8.422, 13.881], [3.206, 8.156, 16.786]]}, "structure_after_r2SCAN": {"cell_angstrom": [10.5, 10.5, 30.0], "elements": "O O O O O O Si O O O O O Si Si O O Si O O Si O O Si Si O O O Si O Si Si O O O O O Si O O O Si O O Si Si Si O Si Si Si Si Si O O Si Si O O O O O Si O O Si O O O O O O O Hf O Hf Hf O Hf Hf Hf O Hf O O O O O O O Hf Hf O Hf Hf O O O O Hf O O O Hf O O O O Hf O O O O O Hf O O O Hf Hf Hf O Hf O O O Hf Hf O O O O O O O O O O Hf Hf O O O Hf O Mg U O O O U O O O O O O O U Mg O O O O Mg Mg O O U", "tags": "110111010000111101000011111101010110011010100010111110011111100110000001211121212222122121212111212211212112111221112111122221221122122221211122111111111111111111111111", "positions_angstrom": [[2.412, 4.454, 20.587], [10.97, 6.639, 14.877], [5.738, 10.232, 6.607], [7.674, 4.757, 18.606], [7.679, 4.606, 14.767], [4.505, 1.188, 11.038], [6.43, 6.566, 7.835], [1.326, 4.971, 11.484], [1.25, 0.537, 7.72], [0.655, 1.933, 5.599], [3.642, 8.702, 7.045], [6.142, 5.999, 9.357], [7.858, 4.883, 13.219], [4.871, 6.415, 10.269], [10.048, 1.33, 9.386], [3.61, 9.361, 12.944], [0.728, 7.141, 8.236], [2.193, 1.685, 9.826], [9.621, 7.134, 5.689], [8.644, 1.46, 8.574], [10.139, 5.967, 7.993], [3.02, 0.403, 5.927], [4.532, 4.217, 17.004], [2.927, 3.626, 14.491], [7.229, 9.042, 11.566], [7.405, 3.669, 12.147], [9.556, 9.318, 10.812], [2.818, 5.468, 11.901], [0.461, 9.756, 5.494], [6.621, 7.785, 12.398], [0.999, 1.764, 8.756], [3.986, 5.146, 10.796], [2.16, 6.698, 7.584], [0.957, 7.583, 9.767], [9.605, 3.77, 10.864], [4.944, 6.432, 7.121], [1.363, 0.512, 6.103], [7.776, 2.493, 9.54], [8.77, 9.791, 13.408], [7.773, 0.113, 8.348], [3.463, 0.607, 9.999], [8.379, 9.39, 6.177], [7.64, 2.077, 18.846], [7.14, 9.61, 7.235], [4.124, 10.233, 6.984], [3.674, 7.267, 7.756], [6.511, 1.003, 14.205], [10.28, 2.947, 6.584], [10.539, 8.052, 11.024], [8.505, 10.048, 11.831], [2.632, 8.692, 11.824], [8.304, 2.754, 11.061], [9.565, 1.384, 14.77], [0.056, 8.493, 7.64], [9.87, 8.713, 6.188], [4.506, 8.811, 14.162], [2.89, 7.08, 11.957], [3.138, 4.659, 13.252], [5.565, 5.472, 17.093], [1.908, 1.149, 16.802], [9.475, 3.513, 16.454], [9.252, 5.818, 6.637], [8.962, 2.128, 7.122], [5.393, 7.281, 11.511], [10.232, 5.074, 11.623], [9.746, 4.379, 5.993], [3.961, 7.389, 9.351], [6.796, 8.162, 7.898], [7.65, 5.815, 7.042], [4.055, 0.388, 8.478], [0.745, 3.134, 7.9], [2.862, 9.649, 10.534], [5.819, 6.97, 22.934], [9.274, 4.51, 20.592], [6.082, 0.78, 18.775], [9.326, 5.95, 19.133], [5.818, 3.086, 24.407], [7.554, 8.668, 20.366], [4.068, 4.382, 24.037], [2.244, 0.666, 19.031], [2.319, 3.087, 24.409], [7.57, 9.634, 24.034], [11.069, 0.604, 22.648], [7.568, 3.133, 22.452], [9.523, 6.185, 16.928], [5.821, 8.339, 24.405], [5.818, 0.279, 24.459], [5.654, 9.771, 20.187], [4.067, 3.132, 22.452], [2.269, 5.881, 19.132], [4.069, 9.633, 24.034], [3.515, 9.531, 18.425], [7.566, 4.383, 24.037], [0.566, 3.399, 20.356], [5.853, 7.292, 20.789], [5.536, 2.964, 16.788], [4.069, 0.605, 22.645], [11.04, 2.102, 18.755], [9.317, 6.969, 22.935], [0.572, 8.383, 22.448], [1.746, 8.903, 16.24], [9.363, 2.007, 20.801], [11.069, 9.63, 24.036], [2.271, 1.951, 20.71], [4.07, 5.855, 22.648], [8.928, 8.99, 15.928], [5.862, 2.033, 20.758], [2.318, 6.969, 22.932], [2.352, 9.788, 20.609], [9.548, 4.87, 13.117], [6.441, 0.447, 16.798], [9.319, 8.338, 24.406], [9.318, 0.28, 24.464], [7.526, 3.413, 20.321], [7.711, 10.029, 18.894], [3.665, 4.278, 18.417], [11.07, 3.13, 22.455], [9.336, 0.689, 19.206], [11.05, 8.67, 20.387], [4.07, 3.174, 20.265], [9.338, 9.759, 20.72], [5.82, 1.72, 22.934], [4.07, 8.382, 22.45], [2.318, 5.528, 24.46], [5.818, 5.529, 24.461], [6.026, 6.131, 18.973], [2.319, 1.719, 22.936], [9.32, 3.088, 24.409], [10.933, 7.385, 18.767], [5.715, 4.528, 20.219], [9.315, 5.528, 24.463], [7.567, 5.855, 22.647], [2.224, 7.21, 20.736], [7.572, 8.383, 22.449], [2.318, 8.337, 24.404], [7.571, 0.607, 22.646], [2.32, 0.278, 24.462], [4.024, 8.588, 20.336], [11.068, 4.383, 24.038], [11.027, 10.029, 18.839], [0.564, 4.816, 18.855], [9.367, 7.219, 20.801], [9.321, 1.72, 22.938], [11.066, 5.855, 22.649], [5.002, 1.536, 12.808], [10.808, 7.619, 16.51], [7.673, 7.28, 18.907], [7.408, 6.401, 12.78], [4.372, 9.885, 15.369], [7.986, 10.531, 15.232], [3.953, 7.451, 14.867], [4.113, 1.611, 18.879], [4.081, 6.998, 18.972], [5.595, 8.144, 17.196], [3.494, 4.378, 15.806], [2.251, 6.617, 17.14], [9.323, 0.8, 17.105], [10.776, 2.063, 16.34], [7.335, 4.118, 16.646], [9.783, 6.62, 11.317], [3.844, 2.294, 14.244], [1.039, 8.657, 12.157], [1.321, 3.431, 14.861], [10.019, 4.892, 15.072], [5.019, 1.329, 15.67], [8.384, 1.185, 11.628], [6.06, 8.521, 13.758], [3.784, 8.152, 16.829]]}, "run_times": ["melt and quench of 2 cells with the learned potential PET-MAD, 64 runs (168 atoms): 2,465 to 4,937 s each on 4 vCPUs (AMD EPYC, Intel Xeon).", "r²SCAN relaxation, 128 runs (168 atoms): 427 to 2,432 s each on 16 vCPUs (AMD EPYC, Intel Xeon).", "HSE06 single point, 4 runs (168 atoms): 837 to 1,033 s each on 16 vCPUs (AMD EPYC)."]}